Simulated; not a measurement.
{"material": "amorphous SiO₂/largely crystalline HfO₂ with an oxide layer of 50% Be and 50% Nb", "family": "dipole layers between amorphous silica and largely crystalline hafnia", "design": {"dopant": "Nb", "codopant": "Be", "share": 50}, "added_cations_1e14_per_cm2": {"Be": 3.63, "Nb": 3.63}, "method": "Learned potentials made this structure. NEP89 quenched the two films, and PET-MAD relaxed them, and then, with every mass set to 25 u, melted the middle of the stack at 5000 K, held it at 3200 K for 4.5 ps, cooled it to 1400 K in 9 ps and then to 100 K, and relaxed it. r²SCAN at 500 eV (PAW, Γ point, dipole correction) then relaxed it for up to 12 steps, towards 0.12 eV/Å. Atoms tagged 0 stayed where the potentials put them, and those tagged 2 moved as one body. The undoped stacks' and crystalline oxides' values were calculated beforehand in the DFT code, with the same PAW files. A threshold shift is the vacuum step of a blank, which is the same stack with a layer of HfO₂, less this stack's.", "check_against_measurements": "This method missed its check: for six elements, differences between mean shifts were 0.32 V off, where 0.25 was allowed and predicting no change gives 0.44. That supports a large change's direction, and not its size. The other quantities are unchecked. No measured shift was compared for Be. No measured shift was compared for Nb.", "limits": "There is no silicon channel, gate metal or fixed charge, and the layer was put at the interface by hand. The potentials have no explicit long-range electrostatics. PET-MAD's energies favour large dipoles more than r²SCAN's do, so it probably exaggerates differences between layers. The slab's free faces can set its gap. The melt's height is fixed by an assumed volume for each oxide, which the added thickness mostly repeats.", "note": "This is one small glass. Its step scatters from glass to glass by 0.6 to 1.2 V, depending on the layer, so only the mean of many is a prediction. A state's shares are as the DFT code divides it among the atoms, and another division would give other shares.", "zero_of_the_shifts": "The blank only adds HfO₂ to HfO₂, which should shift nothing, yet its vacuum step lies 0.26 ± 0.05 V from that of the stack with no layer, for an unknown cause. So the zero of these shifts is unsure by about that much, and those from the blank were mostly more negative than the measured ones. This layer's mean shift is negative from the blank and positive from the stack with no layer, so the calculation doesn't show which way it moves a threshold.", "threshold_shift_of_all_cells_V": {"mean": -0.103, "standard_error": 0.074, "cells": 126, "mean_from_the_stack_with_no_layer": 0.166}, "r2SCAN": {"vacuum_step_hafnia_less_silica_eV": -1.403, "slab_gap_eV": 3.618, "highest_filled_state_shares": {"O": 0.95, "Si": 0.0, "Hf": 0.05, "Nb": 0.0, "Be": 0.0}, "lowest_empty_state_shares": {"O": 0.3, "Si": 0.0, "Hf": 0.07, "Nb": 0.62, "Be": 0.01}, "threshold_shift_V": -0.223, "largest_force_left_eV_per_angstrom": 0.069, "dopants": {"Be": {"effective_coordination_number": 3.58, "oxygen_bond_angstrom": 1.603, "share_of_its_oxygens_on_Si": 0.58, "share_of_its_oxygens_on_Hf": 0.5}, "Nb": {"effective_coordination_number": 4.37, "oxygen_bond_angstrom": 1.897, "share_of_its_oxygens_on_Si": 0.22, "share_of_its_oxygens_on_Hf": 0.61}}, "Si_O_Si_bridges": 43, "oxygens_on_one_Si": 10, "O_O_bonds": 0}, "structure_from_the_learned_potentials": {"cell_angstrom": [10.5, 10.5, 29.0], "elements": "O Si O O O O O O O O O O O Si Si Si O O Si Si O O O O Si Si O Si Si O Si O Si O O O O Si O Si Si O O O Si O O O O O Si O O O O O O O Si O Si O Si O O Si Si Si Si O O O O Hf O O O Hf O O O Hf O O Hf O O Hf Hf O O Hf O O O O Hf O O O O Hf Hf O Hf O Hf Hf O Hf O O O Hf O O Hf O O Hf O O O Hf Hf O Hf O O O O Hf Hf O O Hf O O O O O Hf O O Nb O O Be O Be O Nb Nb Nb O Be O Be O O O O O O O O", "tags": "1001100011101111001100100000111001101100011111010110100111100001110011001211212221112211222111111221212222212112122211212211211122122112211122211111111111111111111111", "positions_angstrom": [[8.195, 7.935, 12.754], [8.002, 7.991, 6.296], [7.133, 3.147, 7.667], [7.784, 6.587, 9.754], [2.428, 6.396, 11.164], [8.863, 3.274, 5.759], [6.727, 7.056, 5.909], [1.797, 2.548, 8.746], [0.231, 7.373, 12.15], [4.022, 10.201, 13.329], [4.976, 5.913, 10.29], [3.029, 1.208, 6.832], [9.947, 9.87, 12.384], [6.012, 1.273, 11.265], [9.579, 3.45, 11.804], [3.969, 8.821, 12.457], [7.755, 9.486, 5.634], [6.931, 1.698, 5.41], [4.102, 3.316, 12.086], [0.425, 2.215, 14.06], [6.109, 5.636, 8.042], [7.339, 0.576, 7.77], [0.022, 3.535, 10.489], [2.779, 5.827, 8.647], [5.842, 5.8, 6.455], [6.678, 1.872, 8.537], [9.803, 2.257, 8.214], [6.895, 0.259, 6.211], [4.844, 9.31, 9.79], [2.672, 8.086, 13.109], [1.736, 6.91, 12.519], [10.271, 7.116, 8.427], [10.006, 3.238, 6.896], [1.048, 1.313, 12.865], [5.568, 4.067, 12.166], [5.298, 10.439, 6.214], [6.902, 6.016, 13.264], [6.979, 4.49, 12.751], [10.113, 4.796, 7.342], [2.876, 5.554, 7.048], [8.895, 7.682, 9.085], [6.921, 2.072, 10.119], [8.282, 4.381, 11.739], [5.862, 10.324, 10.537], [9.505, 8.396, 11.914], [9.211, 1.874, 11.934], [8.03, 8.326, 7.88], [3.297, 4.047, 10.845], [1.516, 6.285, 6.463], [4.513, 1.862, 11.46], [10.425, 0.773, 11.816], [4.183, 9.732, 8.379], [6.748, 1.275, 12.691], [0.881, 2.665, 6.247], [4.234, 6.1, 6.324], [9.256, 8.617, 10.327], [10.183, 9.943, 16.438], [3.664, 9.029, 10.871], [3.378, 5.526, 10.18], [3.01, 3.944, 6.854], [10.464, 6.344, 7.003], [6.355, 4.455, 5.639], [4.367, 0.51, 7.417], [10.476, 3.686, 13.243], [0.411, 0.898, 10.277], [6.178, 6.533, 9.377], [2.219, 2.569, 7.166], [7.271, 3.165, 6.054], [0.374, 2.305, 9.449], [5.74, 8.07, 9.318], [9.401, 7.14, 5.997], [5.075, 1.674, 8.32], [5.606, 2.24, 18.101], [9.221, 10.126, 23.162], [3.998, 7.364, 19.9], [2.934, 6.704, 17.644], [5.721, 8.663, 21.769], [9.095, 6.256, 19.467], [2.221, 0.886, 21.582], [2.222, 3.411, 21.771], [7.472, 0.92, 23.538], [2.451, 5.904, 15.807], [1.635, 5.865, 13.787], [7.402, 7.288, 20.002], [7.47, 7.544, 22.059], [3.97, 6.171, 23.53], [6.553, 0.121, 14.966], [3.826, 3.351, 18.24], [2.222, 10.128, 23.164], [3.972, 8.979, 23.59], [9.219, 0.88, 21.579], [5.881, 0.812, 19.488], [5.751, 7.288, 17.779], [5.361, 8.083, 12.615], [4.315, 9.25, 16.251], [7.509, 4.864, 19.351], [7.361, 3.37, 17.886], [3.972, 0.92, 23.534], [2.222, 8.661, 21.771], [4.279, 10.112, 19.221], [5.722, 6.137, 21.577], [2.351, 6.002, 19.496], [3.971, 2.296, 22.063], [9.221, 3.406, 21.774], [5.722, 4.88, 23.159], [7.468, 3.73, 23.589], [3.97, 7.547, 22.06], [0.652, 3.309, 17.321], [7.47, 8.978, 23.586], [3.952, 8.517, 18.082], [2.125, 9.356, 18.1], [0.473, 3.727, 23.589], [9.366, 2.394, 17.888], [5.722, 10.129, 23.162], [9.223, 8.658, 21.771], [0.469, 6.168, 23.539], [9.184, 0.992, 19.418], [4.087, 4.786, 19.681], [9.225, 6.13, 21.578], [2.106, 0.679, 19.399], [2.216, 6.135, 21.58], [3.972, 3.73, 23.588], [1.828, 4.296, 18.636], [9.464, 6.153, 16.328], [0.471, 7.541, 22.064], [3.351, 3.303, 13.495], [5.801, 5.979, 19.465], [0.084, 10.038, 19.213], [0.472, 8.977, 23.59], [7.471, 6.171, 23.53], [4.046, 1.698, 15.506], [2.221, 4.879, 23.162], [7.47, 2.293, 22.064], [0.545, 6.995, 19.86], [3.772, 2.048, 19.915], [0.472, 2.292, 22.063], [5.721, 3.413, 21.768], [4.499, 6.224, 15.364], [9.478, 5.997, 14.289], [0.536, 1.942, 19.981], [5.724, 0.887, 21.582], [9.222, 4.878, 23.162], [0.469, 0.918, 23.534], [9.871, 5.002, 18.029], [7.623, 1.712, 14.466], [7.712, 4.946, 16.526], [0.8, 7.286, 16.361], [3.04, 2.884, 15.009], [9.513, 1.597, 14.585], [6.671, 7.453, 12.652], [7.378, 3.542, 13.989], [0.238, 8.818, 17.6], [4.706, 0.091, 15.032], [6.125, 6.192, 16.265], [7.521, 10.376, 18.994], [0.225, 5.092, 14.143], [1.399, 2.435, 15.29], [8.197, 6.766, 13.969], [7.333, 2.26, 16.16], [2.176, 1.915, 17.846], [7.496, 2.243, 19.922], [3.045, 4.053, 16.306], [5.544, 4.714, 17.628], [9.179, 7.57, 17.873], [0.516, 4.758, 15.781], [7.558, 7.173, 15.457]]}, "structure_after_r2SCAN": {"cell_angstrom": [10.5, 10.5, 29.0], "elements": "O Si O O O O O O O O O O O Si Si Si O O Si Si O O O O Si Si O Si Si O Si O Si O O O O Si O Si Si O O O Si O O O O O Si O O O O O O O Si O Si O Si O O Si Si Si Si O O O O Hf O O O Hf O O O Hf O O Hf O O Hf Hf O O Hf O O O O Hf O O O O Hf Hf O Hf O Hf Hf O Hf O O O Hf O O Hf O O Hf O O O Hf Hf O Hf O O O O Hf Hf O O Hf O O O O O Hf O O Nb O O Be O Be O Nb Nb Nb O Be O Be O O O O O O O O", "tags": "1001100011101111001100100000111001101100011111010110100111100001110011001211212221112211222111111221212222212112122211212211211122122112211122211111111111111111111111", "positions_angstrom": [[8.285, 7.88, 12.716], [8.002, 7.991, 6.296], [7.133, 3.147, 7.667], [7.8, 6.589, 9.756], [2.471, 6.436, 11.12], [8.863, 3.274, 5.759], [6.727, 7.056, 5.909], [1.797, 2.548, 8.746], [0.343, 7.472, 12.13], [4.19, 10.214, 13.228], [4.996, 5.956, 10.283], [3.029, 1.208, 6.832], [9.918, 9.91, 12.389], [6.059, 1.258, 11.248], [9.671, 3.472, 11.814], [4.085, 8.804, 12.423], [7.755, 9.486, 5.634], [6.931, 1.698, 5.41], [4.207, 3.345, 12.024], [0.61, 2.208, 14.009], [6.109, 5.636, 8.042], [7.339, 0.576, 7.77], [0.077, 3.518, 10.479], [2.779, 5.827, 8.647], [5.842, 5.8, 6.455], [6.678, 1.872, 8.537], [9.803, 2.257, 8.214], [6.895, 0.259, 6.211], [4.889, 9.303, 9.761], [2.791, 8.101, 13.109], [1.832, 6.96, 12.488], [10.271, 7.116, 8.427], [10.006, 3.238, 6.896], [1.15, 1.298, 12.779], [5.69, 4.077, 12.079], [5.298, 10.439, 6.214], [7.002, 5.977, 13.309], [7.089, 4.473, 12.712], [10.113, 4.796, 7.342], [2.876, 5.554, 7.048], [8.895, 7.682, 9.085], [6.968, 2.061, 10.109], [8.404, 4.439, 11.713], [5.904, 10.314, 10.509], [9.566, 8.421, 11.89], [9.251, 1.905, 11.982], [8.03, 8.326, 7.88], [3.358, 4.07, 10.816], [1.516, 6.285, 6.463], [4.574, 1.884, 11.403], [10.451, 0.785, 11.805], [4.183, 9.732, 8.379], [6.768, 1.23, 12.684], [0.881, 2.665, 6.247], [4.234, 6.1, 6.324], [9.277, 8.63, 10.312], [10.462, 9.94, 16.286], [3.732, 8.984, 10.847], [3.412, 5.548, 10.159], [3.01, 3.944, 6.854], [10.464, 6.344, 7.003], [6.355, 4.455, 5.639], [4.367, 0.51, 7.417], [10.637, 3.677, 13.201], [0.37, 0.878, 10.248], [6.199, 6.545, 9.364], [2.219, 2.569, 7.166], [7.271, 3.165, 6.054], [0.377, 2.29, 9.435], [5.78, 8.08, 9.249], [9.401, 7.14, 5.997], [5.075, 1.674, 8.32], [5.869, 2.292, 17.998], [9.488, 10.147, 23.018], [4.256, 7.396, 19.755], [3.166, 6.732, 17.505], [5.987, 8.684, 21.625], [9.347, 6.283, 19.338], [2.487, 0.907, 21.438], [2.488, 3.432, 21.627], [7.738, 0.941, 23.394], [2.675, 5.906, 15.684], [1.78, 5.863, 13.697], [7.656, 7.317, 19.855], [7.736, 7.565, 21.915], [4.236, 6.192, 23.386], [6.816, 0.049, 14.917], [4.082, 3.375, 18.115], [2.488, 10.149, 23.02], [4.239, 8.999, 23.446], [9.486, 0.901, 21.436], [6.145, 0.841, 19.35], [5.987, 7.294, 17.616], [5.464, 8.041, 12.572], [4.504, 9.251, 16.072], [7.745, 4.897, 19.209], [7.637, 3.38, 17.756], [4.238, 0.941, 23.39], [2.488, 8.682, 21.628], [4.572, 10.13, 19.039], [5.988, 6.158, 21.433], [2.61, 6.029, 19.356], [4.237, 2.316, 21.919], [9.487, 3.427, 21.63], [5.988, 4.901, 23.015], [7.734, 3.751, 23.445], [4.236, 7.568, 21.917], [0.901, 3.311, 17.225], [7.736, 8.999, 23.442], [4.206, 8.538, 17.925], [2.383, 9.376, 17.993], [0.739, 3.748, 23.445], [9.609, 2.391, 17.741], [5.988, 10.15, 23.018], [9.489, 8.678, 21.627], [0.735, 6.189, 23.395], [9.44, 0.997, 19.278], [4.344, 4.816, 19.541], [9.491, 6.151, 21.434], [2.371, 0.696, 19.258], [2.482, 6.156, 21.436], [4.238, 3.751, 23.445], [2.074, 4.33, 18.511], [9.689, 6.158, 16.222], [0.737, 7.562, 21.92], [3.492, 3.347, 13.445], [6.054, 6.013, 19.318], [0.32, 10.041, 19.065], [0.738, 8.998, 23.446], [7.737, 6.192, 23.386], [4.317, 1.71, 15.397], [2.487, 4.9, 23.018], [7.736, 2.314, 21.92], [0.806, 7.02, 19.722], [4.029, 2.06, 19.778], [0.738, 2.313, 21.919], [5.987, 3.433, 21.624], [4.706, 6.214, 15.226], [9.662, 5.972, 14.181], [0.798, 1.968, 19.823], [5.99, 0.907, 21.438], [9.488, 4.899, 23.019], [0.735, 0.939, 23.39], [10.094, 5.001, 17.925], [7.824, 1.667, 14.383], [7.959, 4.936, 16.388], [1.039, 7.286, 16.213], [3.254, 2.879, 14.94], [9.716, 1.603, 14.574], [6.766, 7.404, 12.669], [7.522, 3.487, 13.896], [0.505, 8.826, 17.455], [4.959, 0.099, 14.896], [6.343, 6.169, 16.115], [7.776, 10.405, 18.856], [0.417, 5.073, 14.077], [1.623, 2.414, 15.209], [8.369, 6.73, 13.916], [7.519, 2.241, 16.056], [2.444, 1.924, 17.718], [7.773, 2.269, 19.787], [3.268, 4.051, 16.201], [5.788, 4.739, 17.471], [9.438, 7.586, 17.746], [0.732, 4.747, 15.685], [7.805, 7.185, 15.394]]}, "run_times": ["melt and quench of 2 cells with the learned potential PET-MAD, 64 runs (166 atoms): 3,505 to 8,430 s each on 4 vCPUs (AMD EPYC).", "r²SCAN relaxation, 128 runs (166 atoms): 115 to 928 s each on 16 vCPUs (AMD EPYC, Intel Xeon).", "HSE06 single point, 4 runs (166 atoms): 408 to 660 s each on 16 vCPUs (AMD EPYC, Intel Xeon)."]}